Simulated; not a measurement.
{"formula": "Ni8Pd2Cu", "space_group": "P-1", "property": "magnetic ground state among collinear orders", "method": {"name": "r²SCAN", "program": "dft", "known_error": "On metals of V to Ni other than oxides and halides in our tests, it told rightly whether a magnet has a net moment or is an antiferromagnet in 82 of 96, made strong magnets' net moments 14% too large on average, and gave moments to 13 of 22 that have no magnetic order. Its competing phases and elements may have used any of our builds. Put on one zero, their energies agreed within 0.13 meV per atom in nine of ten, but about one magnetic run in fifty ended in another state."}, "notes": ["The moments are spins alone, and a site's is that within a sphere whose radius is about 0.4 of its atom's shortest bond.", "A label such as Ni1 counts that element's sites, in the structure's order.", "Moments that are too large can reverse the polarisation's sign, as they do in iron.", "In our tests r²SCAN made most magnetic metals' net moments too large, a few by over half. A weak moment can be several times too large, and even a large one may not be real."], "caution": "Some of these results are doubtful; see the notes after them.", "structure": {"cell": {"a": 4.388, "b": 5.646, "c": 5.678, "alpha": 107.45, "beta": 97.35, "gamma": 104.9}, "sites": [["Ni", "2i", 0.0853, 0.3567, 0.8093], ["Ni", "2i", 0.1814, 0.7359, 0.6376], ["Ni", "2i", 0.2677, 0.0784, 0.4563], ["Ni", "2i", 0.4491, 0.8284, 0.0943], ["Pd", "2i", 0.363, 0.4535, 0.2638], ["Cu", "1a", 0, 0, 0]], "relaxed_in": "r²SCAN", "starting_structure": "a calculated one from the Alexandria database"}, "values": {"magnetic_order": "ferromagnetic", "kind_of_order_is_decided_in_this_method": true, "net_moment_μB_per_formula_unit": 6.48, "magnetisation_T": 0.6, "site_moments_μB": {"Ni1": 0.84, "Ni2": 0.83, "Ni3": 0.84, "Ni4": 0.81, "Pd": 0.23}, "spin_polarisation_at_fermi_level_percent": -73, "list_of_orders": [{"order": "parallel spins", "energy_meV_per_magnetic_atom": 0}, {"order": "spins opposed in none of the Ni2–Ni3 pairs at 2.42 Å, none of the Ni4–Ni4 pairs at 2.45 Å, none of the Ni3–Ni3 pairs at 2.46 Å, none of the Ni3–Ni4 pairs at 2.47 Å and all of the Ni1–Ni2 pairs at 2.57 Å", "energy_meV_per_magnetic_atom": 42}, {"order": "spins opposed in none of the Ni2–Ni3 pairs at 2.42 Å, all of the Ni4–Ni4 pairs at 2.45 Å, none of the Ni3–Ni3 pairs at 2.46 Å, none of the Ni3–Ni4 pairs at 2.47 Å and none of the Ni1–Ni2 pairs at 2.57 Å", "energy_meV_per_magnetic_atom": 45}, {"order": "spins opposed in all of the Ni2–Ni3 pairs at 2.42 Å, none of the Ni4–Ni4 pairs at 2.45 Å, all of the Ni3–Ni3 pairs at 2.46 Å, none of the Ni3–Ni4 pairs at 2.47 Å and none of the Ni1–Ni2 pairs at 2.57 Å (0.3 to 0.9 μB on Ni)", "energy_meV_per_magnetic_atom": 64}]}, "ground_state": {"method": "r²SCAN", "program": "dft", "energy_above_hull_meV_per_atom": 67}, "notes_on_the_results": {"notes": ["By their coarse meshes of k-points, the list's energies can be several meV off.", "The polarisation is averaged over about 0.1 eV, and is negative since it favours the minority spin.", "This is the lowest state found from 41 collinear starts. The list's distances and energies, per Ni, are from rougher runs with fewer k-points, on the structure relaxed from parallel spins. With the two compared states relaxed and with the full k-points, the best other state lies 40 meV per Ni higher. The list leaves out further states, from +50 up."]}}